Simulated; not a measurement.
{"formula": "CrPSeS3", "space_group": "C2/m", "property": "altermagnetism and spin splitting", "method": {"name": "r²SCAN+rVV10", "program": "dft", "known_error": "Its classing of a given order agreed with a second analysis for all 137 antiferromagnets in our tests, so it is as sure as the calculated order and structure."}, "notes": ["These values belong to the calculated collinear order, which may well not be the real one, and another order would have others.", "The remaining notes are on the crystal's structure and ground state.", "Without a U, the gap in r²SCAN+rVV10 of a compound with moments on an open d shell can be several times too narrow.", "r²SCAN+rVV10 can choose the wrong magnetic order, or give one to a crystal that really has none."], "caution": "The crystal's structure or ground state is in some doubt; see the notes after the results.", "values": {"is_altermagnet": false, "largest_spin_moment_within_a_sphere_μB": 2.77}, "structure": {"cell": {"a": 11.005, "b": 7.405, "c": 6.162, "beta": 92.78}, "sites": [["Cr", "4g", 0, 0.2493, 0], ["P", "4i", 0.2059, 0, 0.8392], ["Se", "4i", 0.1304, 0, 0.1711], ["S", "4i", 0.394, 0, 0.8056], ["S", "8j", 0.135, 0.2298, 0.7072]], "relaxed_in": "r²SCAN+rVV10", "starting_structure": "a calculated one from the Open Quantum Materials Database"}, "ground_state": {"method": "r²SCAN+rVV10", "program": "dft", "energy_above_hull_meV_per_atom": 3, "magnetic_order": "antiferromagnetic", "kind_of_order_is_decided_in_this_method": false}, "notes_on_the_results": {"notes": ["In the calculated order, spins are parallel out to 5.50 Å, and opposed in all of the Cr–Cr pairs at 6.16 Å and in none at 6.63 Å. The real crystal's pattern can be another.", "It isn't an altermagnet, since a translation takes one spin's atoms to the other's, which makes the two spins' bands the same at every k-point. None of the orders that were searched is one.", "The remaining notes are on the crystal's structure and ground state.", "The magnetic order is undecided, since the lowest states are too close to rank with confidence."]}}